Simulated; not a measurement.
{"formula": "Eu2Cu(SO4)2(OH)4", "space_group": "P2_1/c", "property": "magnetic ground state among collinear orders", "method": {"name": "r²SCAN", "program": "dft", "known_error": "On compounds whose moments are Eu's in our tests, it told rightly whether a magnet has a net moment or is an antiferromagnet in 40 of 65, gave a net moment to 25 of the 51 antiferromagnets, and gave moments to all 6 that have no magnetic order. Its competing phases and elements may have used any of our builds. Put on one zero, their energies agreed within 0.13 meV per atom in nine of ten, but about one magnetic run in fifty ended in another state."}, "notes": ["The moments are spins alone, and a site's is that within a sphere whose radius is about 0.4 of its atom's shortest bond.", "The polarisation is averaged over about 0.1 eV.", "r²SCAN can make the volume of a compound of divalent Eu 5% too small. It also binds trivalent Eu too weakly, by about 0.6 eV for each Eu atom beyond its usual error, in our test against measurement.", "r²SCAN can give a metal moments that are too large, or that the real one lacks, and can choose the wrong order."], "caution": "Some of these results are doubtful; see the notes after them.", "values": {"magnetic_order": "ferromagnetic", "kind_of_order_is_decided_in_this_method": false, "net_moment_μB_per_formula_unit": 13.0, "magnetisation_T": 0.65, "site_moments_μB": {"Eu": 6.13, "Cu": 0.42}, "spin_polarisation_at_fermi_level_percent": 100, "whole_band_gap_of_the_insulating_spin_eV": 2.09, "list_of_orders": [{"order": "parallel spins", "energy_meV_per_magnetic_atom": 0}, {"order": "spins opposed in 1/3 of the Cu–Cu pairs at 6.39 Å and none of the Eu–Eu pairs at 3.82 Å", "energy_meV_per_magnetic_atom": 0.2}, {"order": "spins opposed in 1/3 of the Cu–Cu pairs at 6.39 Å and half of the Eu–Eu pairs at 3.82 Å", "energy_meV_per_magnetic_atom": 1.6}, {"order": "spins opposed in all of the Cu–Cu pairs at 6.39 Å and all of the Eu–Eu pairs at 3.82 Å", "energy_meV_per_magnetic_atom": 2.8}, {"order": "Cu opposed to Eu", "energy_meV_per_magnetic_atom": 22}]}, "structure": {"cell": {"a": 6.384, "b": 6.846, "c": 10.782, "beta": 98.36}, "sites": [["Eu", "4e", 0.0763, 0.005, 0.3217], ["Cu", "2a", 0, 0, 0], ["H", "4e", 0.2382, 0.7137, 0.6152], ["H", "4e", 0.2754, 0.6106, 0.394], ["S", "4e", 0.36, 0.1734, 0.6303], ["O", "4e", 0.097, 0.6792, 0.63], ["O", "4e", 0.1261, 0.6467, 0.3788], ["O", "4e", 0.2067, 0.0487, 0.5448], ["O", "4e", 0.2474, 0.202, 0.742], ["O", "4e", 0.3982, 0.1432, 0.0699], ["O", "4e", 0.4464, 0.5616, 0.8314]], "relaxed_in": "r²SCAN", "starting_structure": "a measured one from the Crystallography Open Database"}, "ground_state": {"method": "r²SCAN", "program": "dft", "energy_above_hull_meV_per_atom": 0}, "notes_on_the_results": {"notes": ["By their coarse meshes of k-points, the list's energies can be several meV off.", "Its Eu has a moment of about 6 μB, which marks it as trivalent, or nearly so. The real trivalent ion has no moment in its ground state, since its orbital moment, which is left out here, cancels its spin. r²SCAN also puts its one empty majority-spin 4f level at or just above the Fermi level, which closes any real gap or makes it far too narrow.", "The magnetic order is undecided, since the lowest states are too close to rank with confidence. One of them has opposed spins and no net moment, and the values are for another.", "This is the lowest state found from 22 collinear starts. The list's distances and energies, per Eu or Cu atom, are from rougher runs with fewer k-points, on the structure relaxed from parallel spins. With the full k-points, and relaxed only where that promised a gain, the best other state lies 0.2 meV per Eu or Cu atom higher. The list leaves out further states, from +1.7 up.", "The ground state's Fermi level lies about 0.3 eV above a gap of about 0.3 eV, with 2 electrons between them for every 42 atoms, and about 0.4 eV below a gap of about 0.6 eV, with 4 holes between them for every 42 atoms. It is a half-metal, with its gap in the minority spin. r²SCAN puts europium's filled 4f states too high, which often closes a gap, and then makes its magnetic order and spin polarisation unreliable. In that functional the crystal's electrons nearly fill whole bands, so the real one may well be a semiconductor."]}}